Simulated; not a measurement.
{"formula": "Hf5Ge3B", "space_group": "P6_3/mcm", "property": "Bader charges", "method": {"name": "r²SCAN, with Bader's analysis of the density", "program": "our DFT code", "known_error": "In our tests on over 100 crystals, our DFT code's and VASP's mean charges of an element differed by 0.01 e in the median, and by about 0.3 e at most, in perchlorates, where our DFT code's match a calculation with all the electrons."}, "notes": ["Sites are numbered by element in the order of the structure's list, and are given only where an element's atoms differ by 0.05 e or more.", "A Bader charge is not an oxidation state: in a salt it's usually smaller, and in an alloy it also counts how the atoms share the space.", "Our own script averages the atoms' charges, and gives any maximum of the density on a bond between two like atoms of a non-metal or metalloid to those atoms.", "Electrons between the atoms, as in an electride, count as an atom's unless the density has a maximum there.", "The values leave out spin–orbit coupling."], "structure": {"cell": {"a": 8.013, "c": 5.582}, "sites": [["Hf", "4d", "1/3", "2/3", 0], ["Hf", "6g", 0.2407, 0, 0.25], ["Ge", "6g", 0.6021, 0, 0.25], ["B", "2b", 0, 0, 0]], "relaxed_in": "r²SCAN", "starting_structure": "a calculated one from the Open Quantum Materials Database"}, "values": {"mean_charges_e": {"Hf": 1.36, "Ge": -1.68, "B": -1.78}, "charges_of_unlike_sites_e": {"Hf1": 1.09, "Hf2": 1.54}, "mean_basin_volumes_Å3": {"Hf": 14.5, "Ge": 22.9, "B": 14.0}}, "ground_state": {"method": "r²SCAN", "program": "our DFT code", "energy_above_hull_meV_per_atom": 10, "magnetic_order": "none"}, "run_times": {"this_property": ["Our DFT code, r²SCAN single point with Bader charges (18 atoms, 324 k-points): 38 s on 4 vCPUs (AMD EPYC)."]}}